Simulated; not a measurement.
{"formula": "TiWCo6", "space_group": "Cmmm", "property": "orbital make-up of the electronic states", "method": {"name": "r²SCAN, with Löwdin's projections of the states", "program": "our DFT code", "known_error": "In our tests on 61 crystals, our DFT code and VASP agreed within 0.05 eV on a centre and 1 point on a share nine times in ten, but another choice of orbitals often changes a share by 10 to 60% of itself, and typically moves a centre by 0.1 eV, or by 0.3 for an early metal's d and 0.7 for a metal's p."}, "notes": ["Our DFT code projects the states on free atoms' orbitals, made orthogonal by Löwdin's method, and our own script averages over energy, so counts and shares are approximate.", "A shell's centre is the mean energy of the middle 80% of its filled states, over all its element's atoms, and its marks are the means around their 10% and 90% points. Its count includes its share of the bonds, so a formally empty shell has one too.", "Energies are from the Fermi level, and states are counted down to −12 eV, or −17 for Ti 3d and W 5d. A shell may have gaps between its marks, so its centre is a mean and needn't be a level. Weight in a distant band can pull a mark far out, and the centre too.", "Densities of states are of both spins, and are converged to about 5%, except beside narrow peaks and in dips. Those at the Fermi level are averaged over about 0.1 eV, so beside a steep edge they take in its tail.", "The rest of the states lies in shells that aren't named, such as most elements' outer s, or in no orbital, as between the atoms. Most metals' empty p shells aren't projected on, so their neighbours' counts and shares take in part of that weight.", "These states are calculated without spin–orbit coupling, which would split W 5d.", "The remaining notes are on the crystal's structure and ground state.", "r²SCAN puts the magnetic metals Cr, Fe and Co too low in energy beside many of their compounds, so one that has been made can seem unstable, most of all where that element is among its competing phases.", "r²SCAN can give a metal moments that are too large, or that the real one lacks, and can choose the wrong order."], "values": {"filled_shells": {"Ti 3d": {"electrons_per_atom": 3.0, "centre_eV": -2.64, "lower_mark_eV": -4.7, "upper_mark_eV": -0.8}, "W 5d": {"electrons_per_atom": 5.0, "centre_eV": -3.79, "lower_mark_eV": -5.4, "upper_mark_eV": -1.4}, "Co 3d": {"electrons_per_atom": 7.9, "centre_eV": -2.15, "lower_mark_eV": -4.2, "upper_mark_eV": -0.6}}, "states_at_the_fermi_level_per_eV_per_atom": 0.52, "mean_states_per_eV_per_atom_in_ranges_from_the_fermi_level": {"−1.5 to 0 eV": 1.52, "−0.3 to 0 eV": 0.79, "0 to 0.3 eV": 0.44, "0 to 1.5 eV": 0.92}, "shares_at_the_fermi_level_percent": {"Co 3d": 87, "Ti 3d": 3, "W 5d": 3, "the rest": 8}, "states_at_the_fermi_level_per_eV_per_atom_of_its_element": {"Ti 3d": 0.13, "W 5d": 0.11, "Co 3d": 0.6}}, "structure": {"cell": {"a": 7.156, "b": 10.086, "c": 10.09}, "sites": [["Ti", "4i", 0, 0.2542, 0], ["Ti", "4k", 0, 0, 0.2534], ["W", "4j", 0, 0.2495, 0.5], ["W", "4l", 0, 0.5, 0.2487], ["Co", "2a", 0, 0, 0], ["Co", "2b", 0.5, 0, 0], ["Co", "2c", 0.5, 0, 0.5], ["Co", "2d", 0, 0, 0.5], ["Co", "8n", 0, 0.2507, 0.2513], ["Co", "16r", 0.2515, 0.3758, 0.1251], ["Co", "16r", 0.248, 0.3744, 0.3759]], "relaxed_in": "r²SCAN", "starting_structure": "a calculated one from the Alexandria database"}, "ground_state": {"method": "r²SCAN", "program": "our DFT code", "energy_above_hull_meV_per_atom": 90, "magnetic_order": "ferrimagnetic"}, "notes_on_the_results": {"notes": ["Within 1.5 eV of the Fermi level the density of states, per eV and atom and averaged over about 0.1 eV, is highest (2.05) at the lower end of that range. Within 1.5 eV of the Fermi level it is lowest (0.44) at +0.35 eV."]}, "run_times": {"this_property": ["Our DFT code, r²SCAN single point with density of states (32 atoms, 144 k-points, 847-point k-mesh for the density of states, spin-polarised): 13 min on 16 vCPUs (Intel Xeon)."]}}